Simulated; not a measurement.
{"formula": "GaAl3O6", "space_group": "R-3", "property": "shifts of the vibrations at Γ with pressure", "method": {"name": "harmonic modes at Γ, from force constants by perturbation theory in r²SCAN, in cells with 2% less and more volume, with the shape and atoms relaxed", "program": "The DFT code, with our own scripts for the modes and their slopes", "known_error": "In our tests on 14 insulators without moments, half of 62 measured slopes, all under 10 cm⁻¹ per GPa, were met within 0.4, and nine in ten within 1.1."}, "notes": ["A Grüneisen parameter is −d ln ν/d ln V, and a slope is that times the frequency over the bulk modulus, both at zero pressure and 0 K.", "Polar modes are taken at their transverse frequencies.", "In our tests, two codes' Grüneisen parameters differed by up to 0.15 for lines above 170 cm⁻¹, and mostly by up to 0.4 for those from 90 to 150, and none under 90 was compared.", "The remaining notes are on the crystal's structure and ground state.", "The gap in r²SCAN is typically 20 to 30% too narrow, by our tests."], "values": {"highest_mode_slope_cm-1_per_GPa": 3.9, "highest_mode_gruneisen_parameter": 1.18, "least_gruneisen_parameter_of_modes_from_50_cm-1": 0.85, "modes": [{"frequency_cm-1": 177, "symmetry": "Eg", "allowed_in": "Raman", "gruneisen_parameter": 1.63, "slope_cm-1_per_GPa": 1.1, "kinetic_energy_and_motion": "Ga 66%, O 19%, Al 15%"}, {"frequency_cm-1": 197, "symmetry": "Eu", "allowed_in": "infrared", "gruneisen_parameter": 1.9, "slope_cm-1_per_GPa": 1.5, "kinetic_energy_and_motion": "Al 50%, O 39%"}, {"frequency_cm-1": 219, "symmetry": "Ag", "allowed_in": "Raman", "gruneisen_parameter": 1.75, "slope_cm-1_per_GPa": 1.5, "kinetic_energy_and_motion": "Ga 82%, Al 16%"}, {"frequency_cm-1": 226, "symmetry": "Au", "allowed_in": "infrared", "gruneisen_parameter": 1.28, "slope_cm-1_per_GPa": 1.1, "kinetic_energy_and_motion": "Ga 59%, Al 25%, O 16%"}, {"frequency_cm-1": 303, "symmetry": "Eu", "allowed_in": "infrared", "gruneisen_parameter": 1.55, "slope_cm-1_per_GPa": 1.9, "kinetic_energy_and_motion": "Ga 48%, Al 26%, O 26%"}, {"frequency_cm-1": 319, "symmetry": "Ag", "allowed_in": "Raman", "gruneisen_parameter": 1.09, "slope_cm-1_per_GPa": 1.4, "kinetic_energy_and_motion": "Al 83%, O 16%"}, {"frequency_cm-1": 346, "symmetry": "Eg", "allowed_in": "Raman", "gruneisen_parameter": 1.46, "slope_cm-1_per_GPa": 2.0, "kinetic_energy_and_motion": "O 45%, Al 30%, Ga 25%"}, {"frequency_cm-1": 351, "symmetry": "Ag", "allowed_in": "Raman", "gruneisen_parameter": 1.63, "slope_cm-1_per_GPa": 2.3, "kinetic_energy_and_motion": "Al 83%"}, {"frequency_cm-1": 364, "symmetry": "Eg", "allowed_in": "Raman", "gruneisen_parameter": 0.85, "slope_cm-1_per_GPa": 1.2, "kinetic_energy_and_motion": "O 96%"}, {"frequency_cm-1": 367, "symmetry": "Au", "allowed_in": "infrared", "gruneisen_parameter": 1.56, "slope_cm-1_per_GPa": 2.3, "kinetic_energy_and_motion": "O 50%, Al 48%"}, {"frequency_cm-1": 374, "symmetry": "Au", "allowed_in": "infrared", "gruneisen_parameter": 1.28, "slope_cm-1_per_GPa": 1.9, "kinetic_energy_and_motion": "O 58%, Al 39%"}, {"frequency_cm-1": 394, "symmetry": "Eu", "allowed_in": "infrared", "gruneisen_parameter": 1.29, "slope_cm-1_per_GPa": 2.0, "kinetic_energy_and_motion": "O 66%, Al 30%"}, {"frequency_cm-1": 401, "symmetry": "Ag", "allowed_in": "Raman", "gruneisen_parameter": 1.39, "slope_cm-1_per_GPa": 2.2, "kinetic_energy_and_motion": "Al 79%, O 21%"}, {"frequency_cm-1": 405, "symmetry": "Eg", "allowed_in": "Raman", "gruneisen_parameter": 1.39, "slope_cm-1_per_GPa": 2.2, "kinetic_energy_and_motion": "O 76%, Al 24%"}, {"frequency_cm-1": 430, "symmetry": "Eu", "allowed_in": "infrared", "gruneisen_parameter": 1.18, "slope_cm-1_per_GPa": 2.0, "kinetic_energy_and_motion": "O 77%, Al 22%"}, {"frequency_cm-1": 432, "symmetry": "Eg", "allowed_in": "Raman", "gruneisen_parameter": 1.41, "slope_cm-1_per_GPa": 2.4, "kinetic_energy_and_motion": "O 58%, Al 41%"}, {"frequency_cm-1": 455, "symmetry": "Eu", "allowed_in": "infrared", "gruneisen_parameter": 1.58, "slope_cm-1_per_GPa": 2.9, "kinetic_energy_and_motion": "Al 76%, O 18%"}, {"frequency_cm-1": 486, "symmetry": "Eg", "allowed_in": "Raman", "gruneisen_parameter": 1.33, "slope_cm-1_per_GPa": 2.6, "kinetic_energy_and_motion": "Al 50%, O 48%"}, {"frequency_cm-1": 511, "symmetry": "Ag", "allowed_in": "Raman", "gruneisen_parameter": 1.12, "slope_cm-1_per_GPa": 2.3, "kinetic_energy_and_motion": "O 84%"}, {"frequency_cm-1": 517, "symmetry": "Eg", "allowed_in": "Raman", "gruneisen_parameter": 1.7, "slope_cm-1_per_GPa": 3.5, "kinetic_energy_and_motion": "Al 60%, O 40%; stretches Al–O"}, {"frequency_cm-1": 517, "symmetry": "Eu", "allowed_in": "infrared", "gruneisen_parameter": 1.76, "slope_cm-1_per_GPa": 3.6, "kinetic_energy_and_motion": "O 78%, Al 21%; stretches Al–O"}, {"frequency_cm-1": 523, "symmetry": "Ag", "allowed_in": "Raman", "gruneisen_parameter": 0.96, "slope_cm-1_per_GPa": 2.0, "kinetic_energy_and_motion": "O 98%"}, {"frequency_cm-1": 529, "symmetry": "Au", "allowed_in": "infrared", "gruneisen_parameter": 1.05, "slope_cm-1_per_GPa": 2.2, "kinetic_energy_and_motion": "O 83%, Al 17%"}, {"frequency_cm-1": 546, "symmetry": "Eg", "allowed_in": "Raman", "gruneisen_parameter": 1.3, "slope_cm-1_per_GPa": 2.8, "kinetic_energy_and_motion": "Al 69%, O 28%"}, {"frequency_cm-1": 547, "symmetry": "Au", "allowed_in": "infrared", "gruneisen_parameter": 1.14, "slope_cm-1_per_GPa": 2.5, "kinetic_energy_and_motion": "Al 67%, O 26%"}, {"frequency_cm-1": 552, "symmetry": "Eu", "allowed_in": "infrared", "gruneisen_parameter": 1.97, "slope_cm-1_per_GPa": 4.3, "kinetic_energy_and_motion": "O 69%, Al 31%; stretches Al–O"}, {"frequency_cm-1": 575, "symmetry": "Au", "allowed_in": "infrared", "gruneisen_parameter": 1.88, "slope_cm-1_per_GPa": 4.3, "kinetic_energy_and_motion": "O 73%, Al 26%; stretches Al–O"}, {"frequency_cm-1": 616, "symmetry": "Eu", "allowed_in": "infrared", "gruneisen_parameter": 1.46, "slope_cm-1_per_GPa": 3.6, "kinetic_energy_and_motion": "O 94%; stretches Al–O"}, {"frequency_cm-1": 618, "symmetry": "Ag", "allowed_in": "Raman", "gruneisen_parameter": 1.37, "slope_cm-1_per_GPa": 3.4, "kinetic_energy_and_motion": "O 98%"}, {"frequency_cm-1": 645, "symmetry": "Au", "allowed_in": "infrared", "gruneisen_parameter": 1.24, "slope_cm-1_per_GPa": 3.2, "kinetic_energy_and_motion": "O 97%; stretches Al–O"}, {"frequency_cm-1": 656, "symmetry": "Ag", "allowed_in": "Raman", "gruneisen_parameter": 1.42, "slope_cm-1_per_GPa": 3.7, "kinetic_energy_and_motion": "O 97%; stretches Al–O"}, {"frequency_cm-1": 673, "symmetry": "Eu", "allowed_in": "infrared", "gruneisen_parameter": 1.6, "slope_cm-1_per_GPa": 4.3, "kinetic_energy_and_motion": "O 94%; stretches Al–O"}, {"frequency_cm-1": 684, "symmetry": "Au", "allowed_in": "infrared", "gruneisen_parameter": 1.19, "slope_cm-1_per_GPa": 3.2, "kinetic_energy_and_motion": "O 96%"}, {"frequency_cm-1": 687, "symmetry": "Eg", "allowed_in": "Raman", "gruneisen_parameter": 1.54, "slope_cm-1_per_GPa": 4.2, "kinetic_energy_and_motion": "O 95%; stretches Al–O"}, {"frequency_cm-1": 735, "symmetry": "Eg", "allowed_in": "Raman", "gruneisen_parameter": 1.56, "slope_cm-1_per_GPa": 4.6, "kinetic_energy_and_motion": "O 97%; stretches Al–O"}, {"frequency_cm-1": 743, "symmetry": "Ag", "allowed_in": "Raman", "gruneisen_parameter": 1.37, "slope_cm-1_per_GPa": 4.1, "kinetic_energy_and_motion": "O 99%; stretches Al–O"}, {"frequency_cm-1": 782, "symmetry": "Ag", "allowed_in": "Raman", "gruneisen_parameter": 1.24, "slope_cm-1_per_GPa": 3.9, "kinetic_energy_and_motion": "O 78%, Al 18%; stretches Al–O"}, {"frequency_cm-1": 819, "symmetry": "Au", "allowed_in": "infrared", "gruneisen_parameter": 1.18, "slope_cm-1_per_GPa": 3.9, "kinetic_energy_and_motion": "O 62%, Al 38%; stretches Al–O"}], "bulk_modulus_GPa": 251, "percent_change_of_axes_for_1_percent_of_volume": {"a": 0.32, "c": 0.36}}, "structure": {"cell": {"a": 4.816, "c": 26.233}, "sites": [["Ga", "6c", 0, 0, 0.0722], ["Al", "6c", 0, 0, 0.1751], ["Al", "6c", 0, 0, 0.3246], ["Al", "6c", 0, 0, 0.4272], ["O", "18f", 0.0011, 0.3114, 0.1259], ["O", "18f", 0.0115, 0.7051, 0.3746]], "relaxed_in": "r²SCAN", "starting_structure": "an ordered model of a disordered alloy, made by putting other elements into a structure from the Materials Project or the Crystallography Open Database and relaxing it with the learned potential PET-OMat"}, "ground_state": {"method": "r²SCAN", "program": "dft", "energy_above_hull_meV_per_atom": 13, "magnetic_order": "none"}, "notes_on_the_results": {"notes": ["A separate calculation of its harmonic spectrum, by frozen waves, found no imaginary mode at its own wavevectors."]}, "run_times": {"this_property": ["r²SCAN relaxation in a fixed cell, 5 runs (20 atoms, 256 k-points): from 6 s (1 step) to 14 s (5 steps) on 16 vCPUs (AMD EPYC), summing to 49 s.", "r²SCAN DFPT Γ-point phonons with their ground state, 3 runs (20 atoms, 50 k-points): 13 to 16 s each on 16 vCPUs (AMD EPYC), summing to 45 s.", "Together these used 25 vCPU-minutes."]}}